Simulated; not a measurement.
{"formula": "NiO2", "space_group": "P-3m1", "property": "self-trapping of a carrier as a small polaron", "of": {"carrier": "hole"}, "method": {"name": "r²SCAN+rVV10 supercell at one k-point, searched from several distortions in PBEsol, with the carrier's self-interaction avoided by taking its energy from an orbital of the distorted, neutral cell and its forces from a run with a twentieth of it", "program": "VASP 6.6.1, with our DFT code for the permittivities", "known_error": "In 34 cases in oxides and halides, of which only three were free holes, it agreed with measurement on whether a carrier traps itself."}, "notes": ["The remaining notes are on the crystal's structure and ground state.", "The gap in r²SCAN+rVV10 is typically 20 to 30% too narrow, by our tests."], "structure": {"cell": {"a": 2.772, "c": 4.335}, "sites": [["Ni", "1a", 0, 0, 0], ["O", "2d", "1/3", "2/3", 0.2168]], "relaxed_in": "r²SCAN+rVV10", "starting_structure": "a guess, made by putting other elements into another crystal's structure, and relaxing or resizing it with learned potentials"}, "values": {"trapping_energy_eV": 0.0}, "ground_state": {"method": "r²SCAN+rVV10", "program": "our DFT code", "energy_above_hull_meV_per_atom": 19, "magnetic_order": "none"}, "notes_on_the_results": {"notes": ["The supercell has 72 atoms, and its images lie 9.6 Å apart. In that cell, at one mean-value k-point, away from Γ, VASP relaxed five starting distortions with PBEsol, in which none bound the hole, and then the likeliest of them with r²SCAN+rVV10. In r²SCAN+rVV10, at that k-point, the undistorted cell's highest filled orbital is 56% on Ni and 44% on O, counting only what lies within spheres about the atoms.", "No self-trapped hole was found. From the likeliest starting structure it spread too far to count as localised in both functionals, even when the forces that it exerts on the atoms were artificially increased. So the trapping energy is given as 0. A large polaron, wider than the cell, isn't ruled out.", "A starting distortion around a single atom was calculated for Ni and O. The ions of Ni are kept low-spin, and the method hasn't been tested on them.", "The remaining notes are on the crystal's structure and ground state.", "The crystal's relaxation began in space group C2/m with 3 atoms in the primitive cell, and ended within 0.03 Å of the higher symmetry of space group P-3m1."]}, "run_times": {"this_property": ["Our DFT code, r²SCAN single point, 2 runs (3 atoms): 4 s (288 k-points) and 8 s (1,296 k-points) on 4 vCPUs (AMD EPYC).", "Our DFT code, r²SCAN single point with band energies, 3 runs (3 atoms, 288 k-points): from 4 s (bands at 54 k-points) to 8 s (bands at 518 k-points) on 4 vCPUs (AMD EPYC), summing to 17 s.", "Our DFT code, r²SCAN DFPT Γ-point phonons, permittivity and Born charges with their ground state (3 atoms, 726 k-points, 864-point k-mesh for the field's response in a reduced basis, 2,048-point k-mesh for the sum of the electric susceptibility): 57 s on 16 vCPUs (AMD EPYC)."]}}